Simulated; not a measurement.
{"formula": "Ti3AlC2", "space_group": "P6_3/mmc", "property": "relaxed structure and ground state", "method": {"name": "r²SCAN", "program": "dft", "in_general": "The crystal is relaxed with density functional theory in a plane-wave PAW code, using r²SCAN, a meta-GGA functional, with spin. DFT starts from a learned potential's guess (PET-MAD or PET-OMat) where that lies near the starting structure, and from the starting structure too where the guess goes far. A few collinear magnetic orders are tried wherever a moment survives, and the relaxation keeps the starting symmetry unless such an order lowers it. All this is at 0 K, for perfectly ordered crystals, without zero-point energy, spin–orbit coupling, a Hubbard U or long-range dispersion forces."}, "structure": {"cell": {"a": 3.069, "c": 18.631}, "sites": [["Ti", "2a", 0, 0, 0], ["Ti", "4f", "1/3", "2/3", 0.1271], ["Al", "2b", 0, 0, 0.25], ["C", "4f", "1/3", "2/3", 0.5694]], "relaxed_in": "r²SCAN", "starting_structure": "a calculated one from the Materials Project", "before_relaxation": {"space_group": "P6_3/mmc", "cell": {"a": 3.072, "c": 18.624}, "sites": [["Ti", "2a", 0, 0, 0], ["Ti", "4f", "1/3", "2/3", 0.1274], ["Al", "2b", 0, 0, 0.25], ["C", "4f", "1/3", "2/3", 0.5695]]}}, "values": {"volume_Å3_per_atom": 12.67, "density_g_per_cm3": 4.25, "formation_energy_eV_per_atom": -0.883, "cohesive_energy_eV_per_atom": 6.36, "band_gap_eV": 0.0, "magnetic_order": "none"}, "notes_on_the_results": {"notes": ["Relaxed Ti₃AlC₂: space group P6_3/mmc, 12 atoms in the primitive cell, 12.67 Å³ per atom, 4.25 g/cm³", "Neighbours: Ti1 has 6 C at 2.19 Å and 12 Ti (6 at 2.96 and 6 at 3.07 Å) [TiC₆ octahedron]. Ti2 has 3 C at 2.07 Å, 3 Al at 2.90 Å and 9 Ti (3 at 2.96 and 6 at 3.07 Å). Al has 6 Ti at 2.90 Å and 6 Al at 3.07 Å [anticuboctahedron]. C has 6 Ti (3 at 2.07 and 3 at 2.19 Å) [CTi₆ octahedron, angles 88 to 96°].", "Formation energy: −0.883 eV per atom, from ω-Ti (space group P6/mmm, lower in r²SCAN than its usual form), fcc Al (space group Fm-3m) and graphite (space group P6_3/mmc).", "Magnetism: no moments. No lower state came from starting with parallel spins.", "Band gap (r²SCAN): none, so it is a metal. Its electrons could fill whole bands, but these overlap the next by at least 1.89 eV. The density of states at the Fermi level, averaged over about 0.1 eV, is 0.28 per eV per atom."]}, "run_times": {"this_calculation": ["r²SCAN single point, 5 runs (12 atoms): from 11 s (288 k-points, light settings) to 18 s (128 k-points, spin-polarised) on 4 vCPUs (Intel Xeon), summing to 78 s.", "r²SCAN relaxation (12 atoms, 288 k-points, 5 steps): 5 s on 16 vCPUs (AMD EPYC).", "r²SCAN single point with band energies (12 atoms, 507 k-points, bands at 153 k-points): 7 s on 16 vCPUs (AMD EPYC).", "Together these used 8.4 vCPU-minutes."]}}